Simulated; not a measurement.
{"formula": "V6NiSi", "space_group": "Pm-3", "property": "plasma frequency and Fermi velocity", "method": {"name": "r²SCAN", "program": "The DFT code and BoltzTraP2 26.3.1", "known_error": "In our tests on 28 metals, its plasma frequencies missed the measured ones by 13% in the median and were mostly too high, most of all in the magnets Fe and FeSn, at 1.7 and 2.6 times the measured."}, "notes": ["BoltzTraP2 interpolated the bands from 121 irreducible k-points. The sums over the Fermi surface are at 300 K, without spin–orbit coupling. The plasma frequency is Drude's, unscreened. All electrons are taken to have one mean free path λ, which isn't calculated. Correlations that make electrons heavier are left out.", "These are the figures of the magnetic order that is given, and can change much with that order."], "caution": "The crystal's structure or ground state is in some doubt; see the notes after the results.", "values": {"plasma_frequency_eV": 3.19, "rms_fermi_velocity_1e5_m_per_s": 2.09, "resistivity_times_mean_free_path_1e-16_ohm_m2": 11.1, "spin_polarisation_of_current_percent": -10}, "structure": {"cell": {"a": 4.66}, "sites": [["V", "6f", 0.2481, 0, 0.5], ["Ni", "1a", 0, 0, 0], ["Si", "1b", 0.5, 0.5, 0.5]], "relaxed_in": "r²SCAN", "starting_structure": "a calculated one from the Open Quantum Materials Database"}, "ground_state": {"method": "r²SCAN", "program": "dft", "energy_above_hull_meV_per_atom": 26, "magnetic_order": "ferromagnetic"}, "notes_on_the_results": {"notes": ["The mean plasma frequency is 2.13 eV for the majority spin and 2.36 eV for the minority spin, which add in squares. In these sums the two spins have 0.78 and 0.35 states per eV and atom, with root-mean-square velocities of 1.68 and 2.80 × 10⁵ m/s. With one relaxation time, the current's spin polarisation is 10%, in favour of the minority spin.", "The remaining notes are on the crystal's structure and ground state.", "DFT often gives a metal weak moments that the real one lacks, so this one's may not be real."]}, "run_times": {"this_property": ["r²SCAN single point with band energies (8 atoms, 864 k-points, bands at 48 k-points, spin-polarised): 23 s on 4 vCPUs (AMD EPYC).", "r²SCAN single point with band energies, 2 runs (8 atoms, 864 k-points, spin-polarised): 9 s (bands at 121 k-points) and 16 s (bands at 320 k-points) on 16 vCPUs (AMD EPYC).", "BoltzTraP2, band interpolation and Boltzmann transport, 2 runs (8 atoms, 14 bands): 6 s (48 irreducible k-points) and 6 s (121 irreducible k-points) on 4 vCPUs (AMD EPYC).", "Together these used 9.0 vCPU-minutes."]}}